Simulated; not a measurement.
{"material": "Si₀.₄₆₈₇₅Ge₀.₅₃₁₂₅/Si₀.₇₅Ge₀.₂₅ on Si₀.₇₅Ge₀.₂₅(001)", "family": "junctions of silicon, germanium and tin", "design": {"substrate": "Si0.75Ge0.25", "face": "001", "first": "Si0.46875Ge0.53125", "second": "Si0.75Ge0.25"}, "junction": "Si₀.₄₆₈₇₅Ge₀.₅₃₁₂₅/Si₀.₇₅Ge₀.₂₅ on Si₀.₇₅Ge₀.₂₅(001)", "substrate": "Si0.75Ge0.25", "face": "001", "method": "VASP. Each layer is strained to the substrate's lattice and relaxed in r²SCAN+rVV10. Its band edges are HSE06's, plus the shift that spin–orbit coupling gives the valence edge in r²SCAN. A superlattice of the two, relaxed in r²SCAN, lines them up. An alloy's conduction edge is the centre of its lowest unfolded valley. Its valence edge comes from the centre of its cell's three top levels, split again by the standard three-band formula, with its parents' calculated splitting under this strain and the cell's own strength of spin–orbit coupling.", "check_against_measurements": {"summary": "Against 19 measured junctions on (001), the barrier for holes missed by 0.10 eV on average, which passed narrowly. Most were measured by only one laboratory each, 17 have pure silicon as one side, and only three differ in tin, by up to 10%. The four barriers for electrons all join silicon to alloys with at most 35% germanium, so those in germanium-rich or tin alloys are unchecked, as are junctions of germanium with its tin alloys, the (110) face and the gaps.", "properties": {"barrier for holes": {"bar": "met", "least_change_taken_as_resolved": "0.2 eV"}, "barrier for electrons": {"bar": "missed, with only four measured junctions against the six needed, though those were 0.05 eV off on average", "least_change_taken_as_resolved": "0.2 eV"}}}, "limits": "The atoms are at rest and the interfaces abrupt. Each layer is taken as coherent and uniform, whether or not it could be grown so. This method's gaps are mostly too small, by up to about 0.3 eV in cubic III–V compounds, 0.5 in cubic II–VI ones and 0.9 in ZnO, so it can close a narrow gap that is really open. Against the centre of the top levels in cells of 256 atoms, in r²SCAN without spin–orbit coupling, an alloy's valence edge was mostly within 0.04 eV, but up to 0.12 too low in alloys of very unlike anions, whose highest, partly localised level lay up to 0.18 above it. The small cell also mixes the valleys, so the conduction edge can lie 0.3 eV above the cell's lowest level, and is then uncertain by about 0.1.", "definition": "A barrier is the step in energy that a carrier meets in passing from the first layer into the second, as the mean of the superlattice's two interfaces. For electrons it is the second layer's conduction edge less the first's, and for holes the first layer's valence edge less the second's.", "barriers_eV": {"HSE06": {"electrons": -0.144, "holes": 0.263}, "HSE06 with spin–orbit coupling": {"electrons": -0.144, "holes": 0.285}}, "alignment_as_calculated": "of type II, with electrons in the second layer and holes in the first, whose edges lie 0.73 eV apart, though its smaller barrier is near enough to zero for the method's error to change the type", "first_layer": {"material": "Si0.46875Ge0.53125", "cell": "one special quasirandom structure of 32 atoms", "unstrained_a_by_Vegards_law_A": 5.548, "mean_strain_in_plane_percent": -1.12, "strain_along_growth_axis_percent": 0.61, "mean_tensile_stress_in_plane_GPa": -1.6, "mean_bond_lengths_A": {"Ge–Ge": 2.429, "Si–Ge": 2.386, "Si–Si": 2.35}, "band_gap_eV": {"HSE06": 0.94, "HSE06 with spin–orbit coupling": 0.879}, "HSE06_valleys_above_conduction_edge_eV": {"Δ": [0.0, 0.0, 0.13], "X": [0.13, 0.12, 0.24], "L": [0.48, 0.49, 0.49, 0.5], "Γ": [1.57]}, "splitting_of_top_two_valence_bands_from_its_parents_under_this_strain_eV": 0.073, "small_cells_own_highest_level_above_the_valence_edge_eV": 0.003, "structure_before_relaxing": {"cell_A": [[7.758, 0.0, 0.0], [0.0, 7.758, 0.0], [0.0, 0.0, 11.214]], "symbols": ["Ge", "Ge", "Ge", "Ge", "Si", "Si", "Si", "Ge", "Ge", "Si", "Ge", "Ge", "Si", "Ge", "Ge", "Ge", "Ge", "Si", "Si", "Si", "Si", "Ge", "Si", "Si", "Ge", "Ge", "Ge", "Si", "Si", "Si", "Ge", "Si"], "positions_A": [[0.0, 0.0, 0.701], [1.94, 0.0, 2.103], [1.94, 1.94, 3.504], [0.0, 1.94, 4.906], [0.0, 0.0, 6.308], [1.94, 0.0, 7.71], [1.94, 1.94, 9.111], [0.0, 1.94, 10.513], [0.0, 3.879, 0.701], [1.94, 3.879, 2.103], [1.94, 5.819, 3.504], [0.0, 5.819, 4.906], [0.0, 3.879, 6.308], [1.94, 3.879, 7.71], [1.94, 5.819, 9.111], [0.0, 5.819, 10.513], [3.879, 0.0, 0.701], [5.819, 0.0, 2.103], [5.819, 1.94, 3.504], [3.879, 1.94, 4.906], [3.879, 0.0, 6.308], [5.819, 0.0, 7.71], [5.819, 1.94, 9.111], [3.879, 1.94, 10.513], [3.879, 3.879, 0.701], [5.819, 3.879, 2.103], [5.819, 5.819, 3.504], [3.879, 5.819, 4.906], [3.879, 3.879, 6.308], [5.819, 3.879, 7.71], [5.819, 5.819, 9.111], [3.879, 5.819, 10.513]]}, "structure_after_relaxing": {"cell_A": [[7.758, 0.0, 0.0], [0.0, 7.758, 0.0], [0.0, 0.0, 11.164]], "symbols": ["Ge", "Ge", "Ge", "Ge", "Si", "Si", "Si", "Ge", "Ge", "Si", "Ge", "Ge", "Si", "Ge", "Ge", "Ge", "Ge", "Si", "Si", "Si", "Si", "Ge", "Si", "Si", "Ge", "Ge", "Ge", "Si", "Si", "Si", "Ge", "Si"], "positions_A": [[-0.036, 0.014, 0.722], [1.955, 0.003, 2.098], [1.97, 1.97, 3.51], [-0.027, 1.939, 4.904], [0.025, 0.013, 6.312], [1.956, 0.031, 7.649], [1.97, 1.912, 9.048], [-0.0, 1.94, 10.41], [0.026, 3.866, 0.722], [1.957, 3.874, 2.098], [1.971, 5.787, 3.512], [0.0, 5.819, 4.941], [-0.031, 3.866, 6.312], [1.954, 3.849, 7.648], [1.971, 5.849, 9.048], [-0.004, 5.819, 10.463], [3.914, 0.012, 0.662], [5.8, 0.03, 2.12], [5.788, 1.911, 3.511], [3.904, 1.939, 4.904], [3.856, 0.011, 6.259], [5.805, 0.026, 7.654], [5.789, 1.967, 9.048], [3.879, 1.94, 10.412], [3.853, 3.868, 0.662], [5.801, 3.85, 2.121], [5.788, 5.85, 3.512], [3.88, 5.818, 4.937], [3.911, 3.868, 6.258], [5.804, 3.852, 7.654], [5.788, 5.788, 9.048], [3.883, 5.819, 10.461]]}}, "second_layer": {"material": "Si0.75Ge0.25", "cell": "one special quasirandom structure of 32 atoms", "unstrained_a_by_Vegards_law_A": 5.486, "mean_strain_in_plane_percent": 0.0, "strain_along_growth_axis_percent": -0.18, "mean_tensile_stress_in_plane_GPa": 0.2, "mean_bond_lengths_A": {"Ge–Ge": 2.429, "Si–Ge": 2.39, "Si–Si": 2.358}, "band_gap_eV": {"HSE06": 1.059, "HSE06 with spin–orbit coupling": 1.02}, "HSE06_valleys_above_conduction_edge_eV": {"Δ": [0.03, 0.04, 0.0], "X": [0.12, 0.16, 0.09], "L": [0.78, 0.79, 0.78, 0.79], "Γ": [2.09]}, "splitting_of_top_two_valence_bands_from_its_parents_under_this_strain_eV": 0.0, "small_cells_own_highest_level_above_the_valence_edge_eV": 0.005, "structure_before_relaxing": {"cell_A": [[7.758, 0.0, 0.0], [0.0, 7.758, 0.0], [0.0, 0.0, 10.972]], "symbols": ["Si", "Si", "Si", "Ge", "Ge", "Si", "Si", "Si", "Si", "Si", "Si", "Si", "Ge", "Si", "Ge", "Si", "Si", "Si", "Si", "Si", "Ge", "Si", "Si", "Si", "Si", "Ge", "Ge", "Si", "Si", "Ge", "Si", "Si"], "positions_A": [[0.0, 0.0, 0.686], [1.94, 0.0, 2.057], [1.94, 1.94, 3.429], [0.0, 1.94, 4.8], [0.0, 0.0, 6.172], [1.94, 0.0, 7.543], [1.94, 1.94, 8.915], [0.0, 1.94, 10.286], [0.0, 3.879, 0.686], [1.94, 3.879, 2.057], [1.94, 5.819, 3.429], [0.0, 5.819, 4.8], [0.0, 3.879, 6.172], [1.94, 3.879, 7.543], [1.94, 5.819, 8.915], [0.0, 5.819, 10.286], [3.879, 0.0, 0.686], [5.819, 0.0, 2.057], [5.819, 1.94, 3.429], [3.879, 1.94, 4.8], [3.879, 0.0, 6.172], [5.819, 0.0, 7.543], [5.819, 1.94, 8.915], [3.879, 1.94, 10.286], [3.879, 3.879, 0.686], [5.819, 3.879, 2.057], [5.819, 5.819, 3.429], [3.879, 5.819, 4.8], [3.879, 3.879, 6.172], [5.819, 3.879, 7.543], [5.819, 5.819, 8.915], [3.879, 5.819, 10.286]]}, "structure_after_relaxing": {"cell_A": [[7.758, 0.0, 0.0], [0.0, 7.758, 0.0], [0.0, 0.0, 10.953]], "symbols": ["Si", "Si", "Si", "Ge", "Ge", "Si", "Si", "Si", "Si", "Si", "Si", "Si", "Ge", "Si", "Ge", "Si", "Si", "Si", "Si", "Si", "Ge", "Si", "Si", "Si", "Si", "Ge", "Ge", "Si", "Si", "Ge", "Si", "Si"], "positions_A": [[0.004, 0.008, 0.691], [1.947, -0.003, 2.044], [1.967, 1.939, 3.381], [0.002, 1.931, 4.744], [0.004, -0.018, 6.189], [1.944, 0.024, 7.559], [1.944, 1.939, 8.907], [0.011, 1.937, 10.267], [0.024, 3.873, 0.664], [1.943, 3.882, 2.037], [1.944, 5.82, 3.403], [0.031, 5.826, 4.774], [0.025, 3.896, 6.16], [1.967, 3.855, 7.538], [1.947, 5.819, 8.914], [-0.016, 5.822, 10.293], [3.875, 0.003, 0.685], [5.811, 0.023, 2.03], [5.79, 1.919, 3.407], [3.874, 1.955, 4.767], [3.875, 0.006, 6.167], [5.814, -0.003, 7.576], [5.816, 1.92, 8.933], [3.87, 1.933, 10.272], [3.856, 3.877, 0.659], [5.816, 3.854, 2.023], [5.815, 5.84, 3.431], [3.848, 5.802, 4.793], [3.855, 3.872, 6.14], [5.789, 3.883, 7.554], [5.812, 5.839, 8.94], [3.896, 5.826, 10.298]]}}, "superlattice_before_relaxing": {"cell_A": [[7.758, 0.0, 0.0], [0.0, 7.758, 0.0], [0.0, 0.0, 33.174]], "symbols": ["Ge", "Ge", "Ge", "Ge", "Si", "Si", "Si", "Ge", "Ge", "Si", "Ge", "Ge", "Si", "Ge", "Ge", "Ge", "Ge", "Si", "Si", "Si", "Si", "Ge", "Si", "Si", "Ge", "Ge", "Ge", "Si", "Si", "Si", "Ge", "Si", "Ge", "Ge", "Ge", "Ge", "Ge", "Si", "Ge", "Ge", "Ge", "Si", "Si", "Si", "Ge", "Ge", "Ge", "Si", "Si", "Si", "Si", "Ge", "Ge", "Si", "Si", "Si", "Si", "Si", "Si", "Si", "Ge", "Si", "Ge", "Si", "Si", "Si", "Si", "Si", "Ge", "Si", "Si", "Si", "Si", "Ge", "Ge", "Si", "Si", "Ge", "Si", "Si", "Si", "Si", "Si", "Ge", "Si", "Si", "Si", "Si", "Si", "Si", "Si", "Si", "Si", "Ge", "Ge", "Si"], "positions_A": [[7.722, 0.014, 0.722], [1.955, 0.003, 2.098], [1.97, 1.97, 3.51], [7.732, 1.939, 4.904], [0.025, 0.013, 6.312], [1.956, 0.031, 7.649], [1.97, 1.912, 9.048], [0.0, 1.94, 10.41], [0.026, 3.866, 0.722], [1.957, 3.874, 2.098], [1.971, 5.787, 3.512], [0.0, 5.819, 4.941], [7.727, 3.866, 6.312], [1.954, 3.849, 7.648], [1.971, 5.849, 9.048], [7.754, 5.819, 10.463], [3.914, 0.012, 0.662], [5.8, 0.03, 2.12], [5.788, 1.911, 3.511], [3.904, 1.939, 4.904], [3.856, 0.011, 6.259], [5.805, 0.026, 7.654], [5.789, 1.967, 9.048], [3.879, 1.94, 10.412], [3.853, 3.868, 0.662], [5.801, 3.85, 2.121], [5.788, 5.85, 3.512], [3.88, 5.818, 4.937], [3.911, 3.868, 6.258], [5.804, 3.852, 7.654], [5.788, 5.788, 9.048], [3.883, 5.819, 10.461], [7.722, 0.014, 11.886], [1.955, 0.003, 13.261], [1.97, 1.97, 14.674], [7.732, 1.939, 16.067], [0.026, 3.866, 11.886], [1.957, 3.874, 13.262], [1.971, 5.787, 14.676], [0.0, 5.819, 16.105], [3.914, 0.012, 11.826], [5.8, 0.03, 13.284], [5.788, 1.911, 14.674], [3.904, 1.939, 16.068], [3.853, 3.868, 11.826], [5.801, 3.85, 13.285], [5.788, 5.85, 14.676], [3.88, 5.818, 16.1], [0.004, 0.008, 17.436], [1.947, 7.756, 18.789], [1.967, 1.939, 20.127], [0.002, 1.931, 21.49], [0.004, 7.74, 22.935], [1.944, 0.024, 24.305], [1.944, 1.939, 25.653], [0.011, 1.937, 27.013], [0.024, 3.873, 17.41], [1.943, 3.882, 18.783], [1.944, 5.82, 20.149], [0.031, 5.826, 21.52], [0.025, 3.896, 22.906], [1.967, 3.855, 24.283], [1.947, 5.819, 25.659], [7.742, 5.822, 27.039], [3.875, 0.003, 17.431], [5.811, 0.023, 18.776], [5.79, 1.919, 20.152], [3.874, 1.955, 21.512], [3.875, 0.006, 22.913], [5.814, 7.755, 24.321], [5.816, 1.92, 25.679], [3.87, 1.933, 27.018], [3.856, 3.877, 17.405], [5.816, 3.854, 18.768], [5.815, 5.84, 20.176], [3.848, 5.802, 21.539], [3.855, 3.872, 22.885], [5.789, 3.883, 24.3], [5.812, 5.839, 25.686], [3.896, 5.826, 27.044], [0.004, 0.008, 28.389], [1.947, 7.756, 29.742], [1.967, 1.939, 31.079], [0.002, 1.931, 32.443], [0.024, 3.873, 28.363], [1.943, 3.882, 29.735], [1.944, 5.82, 31.101], [0.031, 5.826, 32.472], [3.875, 0.003, 28.383], [5.811, 0.023, 29.728], [5.79, 1.919, 31.105], [3.874, 1.955, 32.465], [3.856, 3.877, 28.357], [5.816, 3.854, 29.721], [5.815, 5.84, 31.129], [3.848, 5.802, 32.492]]}, "superlattice_after_relaxing": {"cell_A": [[7.758, 0.0, 0.0], [0.0, 7.758, 0.0], [0.0, 0.0, 33.174]], "symbols": ["Ge", "Ge", "Ge", "Ge", "Si", "Si", "Si", "Ge", "Ge", "Si", "Ge", "Ge", "Si", "Ge", "Ge", "Ge", "Ge", "Si", "Si", "Si", "Si", "Ge", "Si", "Si", "Ge", "Ge", "Ge", "Si", "Si", "Si", "Ge", "Si", "Ge", "Ge", "Ge", "Ge", "Ge", "Si", "Ge", "Ge", "Ge", "Si", "Si", "Si", "Ge", "Ge", "Ge", "Si", "Si", "Si", "Si", "Ge", "Ge", "Si", "Si", "Si", "Si", "Si", "Si", "Si", "Ge", "Si", "Ge", "Si", "Si", "Si", "Si", "Si", "Ge", "Si", "Si", "Si", "Si", "Ge", "Ge", "Si", "Si", "Ge", "Si", "Si", "Si", "Si", "Si", "Ge", "Si", "Si", "Si", "Si", "Si", "Si", "Si", "Si", "Si", "Ge", "Ge", "Si"], "positions_A": [[7.737, -0.018, 0.719], [1.951, -0.002, 2.116], [1.967, 1.972, 3.512], [7.73, 1.939, 4.903], [0.024, 0.013, 6.31], [1.956, 0.031, 7.644], [1.969, 1.912, 9.042], [-0.001, 1.941, 10.402], [0.025, 3.898, 0.71], [1.951, 3.878, 2.1], [1.971, 5.784, 3.522], [-0.001, 5.817, 4.944], [7.726, 3.865, 6.311], [1.955, 3.848, 7.643], [1.97, 5.85, 9.042], [7.753, 5.819, 10.456], [3.898, 0.006, 0.674], [5.804, 0.019, 2.112], [5.791, 1.91, 3.5], [3.906, 1.939, 4.898], [3.857, 0.012, 6.256], [5.805, 0.026, 7.65], [5.789, 1.968, 9.041], [3.88, 1.941, 10.404], [3.854, 3.874, 0.668], [5.807, 3.86, 2.121], [5.788, 5.851, 3.518], [3.881, 5.818, 4.94], [3.913, 3.865, 6.256], [5.804, 3.852, 7.65], [5.788, 5.786, 9.041], [3.885, 5.819, 10.453], [7.718, 0.016, 11.876], [1.956, 0.005, 13.239], [1.974, 1.958, 14.659], [7.741, 1.933, 16.06], [0.027, 3.865, 11.879], [1.957, 3.873, 13.258], [1.972, 5.799, 14.655], [0.003, 5.825, 16.085], [3.917, 0.013, 11.816], [5.799, 0.033, 13.282], [5.785, 1.917, 14.677], [3.894, 1.935, 16.068], [3.852, 3.868, 11.819], [5.801, 3.847, 13.275], [5.787, 5.845, 14.663], [3.876, 5.823, 16.08], [0.005, 0.008, 17.478], [1.958, 7.76, 18.802], [1.973, 1.939, 20.139], [0.002, 1.931, 21.493], [0.004, 7.74, 22.942], [1.944, 0.025, 24.312], [1.944, 1.939, 25.658], [0.012, 1.938, 27.013], [0.019, 3.872, 17.449], [1.953, 3.878, 18.793], [1.948, 5.819, 20.154], [0.034, 5.827, 21.525], [0.026, 3.897, 22.911], [1.967, 3.854, 24.29], [1.947, 5.819, 25.664], [7.742, 5.822, 27.04], [3.874, 0.0, 17.424], [5.801, 0.016, 18.788], [5.784, 1.917, 20.159], [3.875, 1.956, 21.524], [3.875, 0.006, 22.922], [5.814, 7.755, 24.329], [5.815, 1.92, 25.685], [3.869, 1.933, 27.022], [3.86, 3.879, 17.404], [5.807, 3.86, 18.788], [5.81, 5.842, 20.194], [3.845, 5.802, 21.552], [3.854, 3.872, 22.894], [5.789, 3.883, 24.307], [5.811, 5.839, 25.692], [3.896, 5.827, 27.049], [0.004, 0.008, 28.383], [1.942, 7.754, 29.738], [1.961, 1.936, 31.072], [0.005, 1.936, 32.452], [0.026, 3.873, 28.36], [1.941, 3.885, 29.738], [1.935, 5.824, 31.105], [0.023, 5.823, 32.483], [3.875, 0.005, 28.387], [5.817, 0.025, 29.723], [5.797, 1.921, 31.098], [3.873, 1.936, 32.441], [3.853, 3.876, 28.359], [5.818, 3.853, 29.712], [5.824, 5.839, 31.116], [3.857, 5.822, 32.466]]}, "run_times": ["r²SCAN+rVV10 relaxation of a strained layer in VASP, 2 runs (32 atoms): 892 to 1,095 s each on 16 vCPUs (AMD EPYC, Intel Xeon).", "r²SCAN and HSE06 levels of a strained layer in VASP, 2 runs (32 atoms): 1,542 to 1,890 s each on 16 vCPUs (AMD EPYC, Intel Xeon).", "r²SCAN levels of a strained layer, without and with spin–orbit coupling, in VASP, 2 runs (32 atoms): 342 to 448 s each on 16 vCPUs (AMD EPYC, Intel Xeon).", "r²SCAN relaxation of the superlattice in VASP (96 atoms): 522 s on 60 vCPUs (AMD EPYC)."]}